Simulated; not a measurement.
{"formula": "AcHgIO6", "space_group": "P312", "property": "refractive index and optical absorption", "method": {"name": "r²SCAN by independent particles, moved to HSE06's gap, without excitons, local fields, phonons or spin–orbit coupling", "program": "dft", "known_error": "In our tests on 54 crystals with direct gaps over 1.2 eV, it missed the refractive index measured below the gap by 3% on average, while Abbe numbers were about a quarter too high, and absorption near the edge was often only half the measured."}, "notes": ["If p, d or f levels of Hg and I form a band edge, spin–orbit coupling mixes them, which can brighten a weak or forbidden transition, though not one that parity forbids, and can shrink the spread between polarisations.", "The onsets share the error of HSE06's gap. In our tests on 150 semiconductors to which it gave 1 to 4 eV, HSE06 missed the measured gap by 0.3 eV on average, and was up to about 1 eV too narrow in ionic ones.", "The remaining notes are on the crystal's structure and ground state.", "The gap in r²SCAN is typically 20 to 30% too narrow, by our tests."], "caution": "Some of these results are doubtful; see the notes after them.", "values": {"refractive_index_at_long_wavelengths": 1.93, "electronic_permittivity": 3.71, "refractive_index_at_589_nm": 1.96, "refractive_index_at_589_nm_by_polarisation": {"across c": 1.99, "along c": 1.92}, "birefringence_at_long_wavelengths": 0.062, "birefringence_at_589_nm": 0.067, "abbe_number": 33, "onset_of_direct_absorption_at_1_per_μm_eV": 4.07, "onset_above_band_gap_eV": 0.94, "onset_of_direct_absorption_at_10_per_μm_eV": 5.01, "direct_absorption_at_589_nm_per_μm": 0, "efficiency_of_an_ideal_solar_cell_0.5_μm_thick_by_direct_absorption_percent": 0.6}, "structure": {"cell": {"a": 5.644, "c": 5.122}, "sites": [["Hg", "1a", 0, 0, 0], ["Ac", "1d", "1/3", "2/3", 0.5], ["I", "1e", "2/3", "1/3", 0], ["O", "6l", 0.3943, 0.0591, 0.7873]], "relaxed_in": "r²SCAN", "starting_structure": "a calculated one from the Alexandria database"}, "ground_state": {"method": "r²SCAN", "program": "dft", "energy_above_hull_meV_per_atom": 0, "magnetic_order": "none"}, "notes_on_the_results": {"notes": ["Every transition is moved up by 1.08 eV, which makes the least direct gap 3.22 eV, as in HSE06. The band gap in HSE06 is 3.13 eV, and without phonons nothing is absorbed between the two.", "The transition across r²SCAN's least direct gap, at Γ, is weak: its Kane energy 2|p|²/m is 0.02 eV, as a mean over polarisations (0.03 across c and 0.00 along c). That is summed over the 2 transitions within about 0.03 eV of the lowest. The first transition at that point whose mean Kane energy is 1 eV or more lies 1.34 eV higher.", "Direct absorption that is under 1 per μm, but can still matter in a thick piece, begins at the least direct gap of 3.22 eV.", "Some polarisation reaches 1 per μm at 3.93 eV, and at 4.27 eV all of them do, a spread of 0.35 eV. By axis, it is first reached at 3.93 eV across c and 4.27 eV along c.", "Up to 10 eV, the mean ε₂, smoothed by 0.1 eV, has peaks of 2.4 at 6.0 eV and 3.1 at 7.2 eV.", "Sunlight (AM1.5G) offers 1.2 mA/cm² above the band gap of 3.13 eV, of which a film 500 nm thick on a mirror, with no reflection at its front, absorbs 0.2 by direct transitions. With only the radiative loss of a perfect absorber with that gap, a film's efficiency would be 0.6%.", "Spin–orbit coupling, which is left out, narrows the least direct gap by 0.07 eV, and may move the onsets by as much."]}, "run_times": {"this_property": ["HSE06 single point with band energies (9 atoms, 80 k-points, bands at 4 k-points): 26 s on 16 vCPUs (AMD EPYC).", "r²SCAN single point with independent-particle optics, 2 runs (9 atoms, 150 k-points): 21 s (1 k-point for the optics, 26 empty bands) and 4.5 min (42 empty bands, k·p interpolation between the k-points) on 4 vCPUs (Intel Xeon).", "Together these used 26 vCPU-minutes."]}}